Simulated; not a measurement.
{"formula": "HfSnO3", "space_group": "R-3", "property": "dielectric response", "method": {"name": "r²SCAN perturbation theory for the field, and r²SCAN+rVV10 finite displacements for the vibrations, at 0 K", "program": "dft", "known_error": "In our tests against measurements, in r²SCAN, electronic permittivities under 5, in transition metals' compounds, were typically 10% off (4 crystals), and static ones under 20 were 4% off (85, mostly measured at room temperature)."}, "notes": ["The indices and the reflectance, at normal incidence, hold well below the gap and above the vibrations, and the polarisability is by Clausius and Mossotti's relation. A single permittivity is a mean over directions, and the single index and the reflectance follow from the mean electronic permittivity. The principal indices are listed lowest first, and the birefringence is their spread.", "Tensors have x along a and y in the plane of a and b, and a Born tensor is that of the atom at its site's listed position, with a row for each direction of the field.", "The listed frequencies are harmonic, at Γ and transverse, with each degenerate set given once. Stability away from Γ wasn't calculated.", "The values leave out spin–orbit coupling.", "The remaining notes are on the crystal's structure and ground state.", "The gap in r²SCAN+rVV10 is typically 20 to 30% too narrow, by our tests."], "caution": "The crystal's structure or ground state is in some doubt; see the notes after the results.", "structure": {"cell": {"a": 5.376, "c": 20.384}, "sites": [["Hf", "6c", 0, 0, 0.1674], ["Sn", "6c", 0, 0, 0.3921], ["O", "18f", 0.0014, 0.3442, 0.5539]], "relaxed_in": "r²SCAN+rVV10", "starting_structure": "a calculated one from the Materials Project"}, "values": {"static_permittivity": 14.1, "electronic_permittivity": 4.44, "ionic_permittivity": 9.64, "refractive_index": 2.11, "principal_refractive_indices": [2.002, 2.157, 2.157], "birefringence": 0.154, "reflectance_below_the_gap": 0.127, "electronic_polarisability_Å3_per_formula_unit": 10.8, "static_permittivity_tensor": [[17.0, 0, 0], [0, 17.0, 0], [0, 0, 8.2]], "electronic_permittivity_tensor": [[4.65, 0, 0], [0, 4.65, 0], [0, 0, 4.01]], "born_charges_e": [{"site": "Hf", "mean": 5.25, "tensor": [[6.01, 0.08, 0], [-0.08, 6.01, 0], [0, 0, 3.74]]}, {"site": "Sn", "mean": 2.78, "tensor": [[2.72, 0, 0], [0, 2.72, 0], [0, 0, 2.9]]}, {"site": "O", "mean": -2.68, "tensor": [[-2.89, 0.06, -0.69], [0.11, -2.93, 1.45], [-0.57, 1.13, -2.21]]}], "infrared_active_frequencies_cm-1": [158, 168, 252, 288, 415, 484, 505, 629], "permittivity_that_each_adds": [0.08, 0.38, 5.62, 0.04, 2.35, 0.19, 0.98, 0.0], "other_optical_frequencies_cm-1": [75, 118, 162, 190, 250, 346, 430, 479, 521, 691], "highest_polar_longitudinal_frequency_cm-1": 668}, "ground_state": {"method": "r²SCAN+rVV10", "program": "dft", "energy_above_hull_meV_per_atom": 149, "magnetic_order": "none"}, "notes_on_the_results": {"notes": ["Of the 9.64 that the ions add to the mean permittivity, 5.62 comes from the vibration at 252 cm⁻¹ (kinetic energy 88% O and 11% Hf), 2.35 from that at 415 cm⁻¹ (96% O) and 0.98 from that at 505 cm⁻¹ (91% O). The lowest vibration that adds 0.1 or more is at 168 cm⁻¹ (60% Sn, 21% Hf and 19% O), and adds 0.38. The polar vibrations' mean frequency, weighted by what each adds and taken over inverse squares, is 281 cm⁻¹.", "The lowest optical vibration's kinetic energy is 98% Hf, and the highest one's 98% O.", "The structure's symmetry forbids piezoelectricity.", "The remaining notes are on the crystal's structure and ground state.", "Learned potentials relaxed some other structures of this formula and put them higher, and DFT didn't calculate them, so one may still be lower."]}, "run_times": {"this_property": ["r²SCAN+rVV10 finite-difference Γ-point phonons with their ground state (10 atoms, 81 k-points): 36 s on 16 vCPUs (AMD EPYC).", "r²SCAN DFPT permittivity and Born charges with their ground state (10 atoms, 81 k-points, further k-points of its own for the field's response): 10 s on 16 vCPUs (AMD EPYC).", "Together these used 12 vCPU-minutes."]}}